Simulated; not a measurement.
{"formula": "TaSi2", "space_group": "P6_222", "property": "vacancy", "of": {"defect": "Si vacancy", "charge": 0}, "method": {"name": "r²SCAN supercell, relaxed in a fixed cell", "program": "dft", "known_error": "In 25 pure metals the vacancy's energy was 0.3 eV from the measured one on average and up to 1.1 eV off; no alloy or metallic compound was checked, and of magnetic compounds only two oxides, whose O vacancies were 0.3 and 0.9 eV too high."}, "notes": ["It is in a supercell of 72 atoms that repeats every 9.6 Å.", "In the compound the chemical potential of Si is at most its element's, and wherever it is lower, the vacancy costs less by as much.", "The values leave out spin–orbit coupling."], "structure": {"cell": {"a": 4.78, "c": 6.555}, "sites": [["Ta", "3c", 0.5, 0, 0], ["Si", "6i", 0.1583, 0.3166, 0]], "relaxed_in": "r²SCAN", "starting_structure": "a calculated one from the Materials Project"}, "values": {"formation_energy_with_its_atom_put_in_its_element_eV": 2.02, "the_same_with_no_atom_moved_eV": 2.38, "element_as": "Si (space group Fd-3m)", "change_of_net_moment_muB": 0.0}, "ground_state": {"method": "r²SCAN", "program": "dft", "energy_above_hull_meV_per_atom": 0, "magnetic_order": "none"}, "notes_on_the_results": {"notes": ["Relaxing moves the nearest atoms: 5 Si by 0.11 Å inwards on average; 5 Ta by 0.05 Å outwards on average.", "A learned potential (PET-OMat) gave DFT its first guess, and found no other low minimum by pushing the atoms around this vacancy."]}, "run_times": {"this_property": ["The learned potential PET-OMat, relaxations of a supercell with a vacancy (71 atoms, 1 defect position): 32 s on 16 vCPUs (AMD EPYC).", "r²SCAN relaxation in a fixed cell, 2 runs (18 k-points, 4 steps): 3.2 min (72 atoms) and 4.5 min (71 atoms) on 16 vCPUs.", "r²SCAN single point, 4 runs (71 atoms): from 32 s (18 k-points) to 4.9 min (18 k-points, spin-polarised) on 16 vCPUs, summing to 12 min.", "r²SCAN single point, 2 runs (9 atoms): 3 s (144 k-points) and 13 s (1,440 k-points) on 4 vCPUs (AMD EPYC).", "Together these used 5.5 vCPU-hours.", "Its runs, timed or not, include those on the perfect crystal, but not any shared ones behind its element's energy."]}}